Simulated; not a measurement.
{"material": "HfO2 with Sr on 3.12% of the cation sites and compensating vacancies on 1.56% of the O sites, as a (001) film at +3% biaxial strain", "series": ["Fluorite oxides with 1 Sr on cation sites and 1 anion vacancy, in a cell of 32 formula units, as a (001) film at +3% strain: the host changes", "HfO2 with 1 Sr on cation sites and 1 anion vacancy, in a cell of 32 formula units, as a (001) film: the strain changes", "HfO2 with 1 X on cation sites and 1 anion vacancy, in a cell of 32 formula units, as a (001) film at +3% strain: the element X changes"], "method": "Plane-wave PAW DFT in our DFT code, with static nuclei, in a neutral periodic cell of 32 formula units, Hf31SrO63. Structures were searched with the learned potential PET-MAD, which also proposed the steps, and relaxed on r²SCAN+rVV10's forces at the k-point (¼, ¼, ¼). Values in r²SCAN, PBEsol and LDA are each relaxed again in that functional, on its own lattice, and HSE06's are single points on the r²SCAN+rVV10 structures. Energies, gaps and charges are taken on four k-points that include Γ, after a search for lower electronic states, which also tries spin in the main method, and in the others if the gap is narrow. A gap is between the last filled and the first empty level there, a defect's included. The smooth cutoff is centred at 570 eV, or 510 eV in HSE06. The film is a bulk cell with no surfaces, whose plane is held at this strain from the same composition's stress-free polar phase (positive is tensile). It can stretch and shear out of that plane. The polar phase's long axis is a, its polar and spacer layers alternate along b, and its polar axis is c. Space groups are those of the pure oxides. Each phase was tested for a plateau by relaxing its atoms further, towards 0.001 eV/Å, and then its cell if they moved, and any fall of over 0.5 meV per formula unit was kept. The cations are in one fixed quasi-random arrangement. Coordinations are Hoppe's effective ones, with their weighted bond lengths. PET-MAD tried each compensating vacancy or guest anion on each site in turn, separately in each stress-free phase. The search for the tetragonal phase leans against forms in which Hf and Zr lose their eighth bond, and of two searches for a sevenfold phase, one that keeps it whole is preferred to one that half collapses. Each rival phase is clamped to the same plane, in the lowest of the orientations that fit it best. The polar phase has the film's named orientation, and is listed again in its own lowest one, which is the fair match for its rivals. Lattices are in the first one's axes. The orientations that are tried follow the pure phase's shape and symmetry, so with dopants or vacancies an untried one can lie lower. The other methods keep the main one's orientations, which needn't be their lowest, as the functionals differ in how far they favour a denser one. A phase that wasn't found may last in an orientation that fits less well. Two cells' levels are lined up by the mean electrostatic potential at their O atoms. There is no vibrational, surface or interface energy.", "known_errors": ["The checks against measurements give mean differences, for r²SCAN+rVV10 unless another method is named. Our marks were set beforehand. A value's is in brackets, and changes between compositions or stresses have to be within 50% of their size, with 80% going the right way.", "The polar phase's lattice constants, against measured ones of HfO2 with Ce, Y or Zr and of ZrO2: 0.6% off on 16 values (mark 1%). This met our marks.", "The HSE06 gap, against a film of Hf0.5Zr0.5O2: 6% too high on 1 value (mark 10%). This met our marks.", "The tetragonal phase's energy over the monoclinic's at 0 K, against the heats of that change in hot HfO2 and ZrO2: 28% too high on 2 values (mark 30%); the change is 98% off. This missed our marks.", "Whether the dopants with which one lab found a high remanent polarisation (Y, La, Sr, Ba, Nd, Sm and Er) favour polar over monoclinic HfO2, at 6.25%, more than those with a low one (Al, Ga, In, Mg, Co and Ni): 42 of 42 pairs go the right way. This met our marks. The order within either group wasn't tested.", "Which way HfO2's phases move with more Y, Sr, Ba, Mg or Ce, against experiment: 5 of 6 go the right way. This met our marks. The wrong one is Mg's.", "Other dopants weren't checked, nor the effects of vacancies or strain.", "VASP's r²SCAN+rVV10 differs by 6% on 23 energies (of 36 meV per formula unit on average).", "In undoped crystals, on 33 energies (of 47 meV per formula unit on average), the differences from the RPA are 6% for r²SCAN+rVV10, 33% for r²SCAN, 13% for PBEsol, 35% for LDA and 50% for HSE06.", "A doped cell's stress-free phases are searched twice, the second time harder. So a lower form may remain.", "Another quasi-random arrangement of the dopants changed 84 energies between phases by 24% on average, and 28 meV per formula unit at most."], "doubts": ["Some of these results are doubtful; see the notes after them."], "energy_over_the_polar_phase_meV_per_formula_unit": {"monoclinic (P2₁/c)": {"r²SCAN+rVV10": -95.3, "PBEsol": -109.6, "LDA": -103.3, "HSE06": -109.5, "methods_agree_on_the_sign": "yes among these, but the polar phase isn't kept in r²SCAN"}, "antipolar orthorhombic (Pbca)": {"r²SCAN+rVV10": -40.4, "PBEsol": -35.7, "LDA": -41.9, "HSE06": -24.0, "methods_agree_on_the_sign": "yes among these, but the polar phase isn't kept in r²SCAN"}, "best-oriented polar": {"r²SCAN+rVV10": -27.6, "PBEsol": -25.2, "LDA": -25.9, "HSE06": -22.8, "methods_agree_on_the_sign": "yes among these, but the polar phase isn't kept in r²SCAN"}}, "lowest_of_these": {"r²SCAN+rVV10": "monoclinic", "PBEsol": "monoclinic", "LDA": "monoclinic", "HSE06": "monoclinic"}, "changes": {"from": "HfO2 with Sr on 3.12% of the cation sites and compensating vacancies on 1.56% of the O sites, as a (001) film at 0% biaxial strain", "the monoclinic (P2₁/c) phase's energy over that of the polar phase in the film's named orientation, in meV per formula unit": {"r²SCAN+rVV10": -69.7, "PBEsol": -68.7, "LDA": -72.7, "HSE06": -64.6, "methods_agree_on_the_sign": "yes among these, but the polar phase isn't kept in r²SCAN"}, "the antipolar orthorhombic (Pbca) phase's energy over that of the polar phase in the film's named orientation, in meV per formula unit": {"r²SCAN+rVV10": -22.1, "PBEsol": -20.6, "LDA": -25.9, "HSE06": -8.4, "methods_agree_on_the_sign": "yes among these, but the polar phase isn't kept in r²SCAN"}, "the best-oriented polar phase's energy over that of the polar phase in the film's named orientation, in meV per formula unit": {"r²SCAN+rVV10": -27.6, "PBEsol": -25.2, "LDA": -25.9, "HSE06": -22.8, "methods_agree_on_the_sign": "yes among these, but the polar phase isn't kept in r²SCAN"}, "the polar phase's gap, in eV": {"r²SCAN+rVV10": -0.2, "PBEsol": -0.13, "LDA": -0.23, "HSE06": -0.19, "methods_agree_on_the_sign": "yes among these, but the polar phase isn't kept in r²SCAN"}, "the polar phase's last filled and first empty levels, in eV": {"HSE06": [0.07, -0.11]}}, "phases": {"polar orthorhombic (Pca2₁)": {"search": "PET-MAD relaxed 17 starts, of which 17 kept this phase, and r²SCAN+rVV10 refined 1.", "r²SCAN+rVV10": {"a_b_c_A": [5.401, 5.173, 4.99], "angles_deg": [90.1, 89.6, 90.0], "volume_per_cation_site_A3": 34.85, "by_element": {"Sr": {"coordination": 6.4, "bond_A": 2.471, "bader_charge_e": 1.6}, "Hf": {"coordination": 6.3, "bond_A": 2.137, "bader_charge_e": 2.73}, "O": {"coordination": 3.2, "bond_A": 2.141, "bader_charge_e": -1.37}}, "mean_anion_shifts_from_fluorite_A": {"tetragonal_along_a": 0.391, "polar_along_c": 0.234, "antipolar_along_c": 0.263}, "mean_stress_in_the_plane_GPa": 10.9, "rms_shift_from_the_pure_phase_A": 0.14}, "PBEsol": {"a_b_c_A": [5.397, 5.174, 4.987], "angles_deg": [90.1, 89.5, 90.0]}, "LDA": {"a_b_c_A": [5.349, 5.132, 4.929], "angles_deg": [90.0, 89.8, 90.0]}, "gap_eV": {"r²SCAN+rVV10": 3.96, "PBEsol": 3.56, "LDA": 3.41, "HSE06": 5.1}, "lowest_sites_found": [{"what": "anion vacancy", "bonded_sites": ["Hf", "Hf", "Sr"], "nearest_dopant_A": 2.1}]}, "monoclinic (P2₁/c)": {"search": "PET-MAD relaxed 18 starts, of which 18 kept this phase, and r²SCAN+rVV10 refined 2.", "r²SCAN+rVV10": {"a_b_c_A": [5.401, 5.173, 5.09], "angles_deg": [90.2, 99.5, 90.0], "volume_per_cation_site_A3": 35.06, "by_element": {"Sr": {"coordination": 5.7, "bond_A": 2.391, "bader_charge_e": 1.59}, "Hf": {"coordination": 6.5, "bond_A": 2.127, "bader_charge_e": 2.72}, "O": {"coordination": 3.4, "bond_A": 2.132, "bader_charge_e": -1.36}}, "mean_stress_in_the_plane_GPa": 3.5}, "r²SCAN": {"a_b_c_A": [5.417, 5.186, 5.104], "angles_deg": [90.2, 99.6, 90.0]}, "PBEsol": {"a_b_c_A": [5.397, 5.174, 5.091], "angles_deg": [90.2, 99.8, 90.0]}, "LDA": {"a_b_c_A": [5.349, 5.132, 5.047], "angles_deg": [90.2, 99.9, 90.0]}, "gap_eV": {"r²SCAN+rVV10": 4.36, "r²SCAN": 4.44, "PBEsol": 3.87, "LDA": 3.8, "HSE06": 5.47}, "last_filled_and_first_empty_levels'_shifts_from_the_polar_phase_eV": {"HSE06": [-0.06, 0.31]}, "lowest_sites_found": [{"what": "anion vacancy", "bonded_sites": ["Hf", "Hf", "Sr"], "nearest_dopant_A": 2.1}]}, "antipolar orthorhombic (Pbca)": {"search": "PET-MAD relaxed 17 starts, of which 17 kept this phase, and r²SCAN+rVV10 refined 1.", "r²SCAN+rVV10": {"a_b_c_A": [5.401, 5.173, 4.888], "angles_deg": [89.9, 89.7, 90.0], "volume_per_cation_site_A3": 34.14, "by_element": {"Sr": {"coordination": 6.3, "bond_A": 2.493, "bader_charge_e": 1.61}, "Hf": {"coordination": 6.6, "bond_A": 2.146, "bader_charge_e": 2.73}, "O": {"coordination": 3.3, "bond_A": 2.146, "bader_charge_e": -1.37}}, "mean_stress_in_the_plane_GPa": 10.0}, "r²SCAN": {"a_b_c_A": [5.417, 5.186, 4.907], "angles_deg": [89.9, 89.8, 90.0]}, "PBEsol": {"a_b_c_A": [5.397, 5.174, 4.888], "angles_deg": [89.9, 89.7, 90.0]}, "LDA": {"a_b_c_A": [5.349, 5.132, 4.842], "angles_deg": [89.9, 89.7, 90.0]}, "gap_eV": {"r²SCAN+rVV10": 4.62, "r²SCAN": 4.63, "PBEsol": 4.04, "LDA": 4.0, "HSE06": 5.76}, "last_filled_and_first_empty_levels'_shifts_from_the_polar_phase_eV": {"HSE06": [-0.14, 0.52]}, "lowest_sites_found": [{"what": "anion vacancy", "bonded_sites": ["Hf", "Hf", "Sr"], "nearest_dopant_A": 2.0}]}, "tetragonal (P4₂/nmc)": {"search": "PET-MAD relaxed 1 start, of which 0 kept this phase, and r²SCAN+rVV10 refined 1.", "not_found": "In r²SCAN+rVV10 it relaxed to a structure nearer to the polar phase. It ended 0.17 Å rms from the pure polar phase, with 1 atom over 0.7 Å from its sites, and 17% of the way to the monoclinic phase. That end lies at +1.1 meV per formula unit from the polar phase."}, "non-polar orthorhombic (Pbcn)": {"search": "PET-MAD relaxed 2 starts, of which 0 kept this phase, and r²SCAN+rVV10 refined 1.", "not_found": "In r²SCAN+rVV10 it relaxed to a structure nearer to the polar phase. It ended 0.12 Å rms from the pure polar phase, with 0 atoms over 0.7 Å from its sites, and 14% of the way to the Pbcn phase. That end lies at -27.6 meV per formula unit from the polar phase."}, "best-oriented polar": {"search": "PET-MAD relaxed 18 starts, of which 18 kept this phase, and r²SCAN+rVV10 refined 1.", "r²SCAN+rVV10": {"a_b_c_A": [5.401, 5.173, 4.941], "volume_per_cation_site_A3": 34.51, "by_element": {"Sr": {"coordination": 6.2, "bond_A": 2.458, "bader_charge_e": 1.6}, "Hf": {"coordination": 6.4, "bond_A": 2.134, "bader_charge_e": 2.73}, "O": {"coordination": 3.2, "bond_A": 2.137, "bader_charge_e": -1.37}}, "mean_stress_in_the_plane_GPa": 8.2}, "r²SCAN": {"a_b_c_A": [5.417, 5.186, 4.971]}, "PBEsol": {"a_b_c_A": [5.397, 5.174, 4.94]}, "LDA": {"a_b_c_A": [5.349, 5.132, 4.887]}, "gap_eV": {"r²SCAN+rVV10": 4.21, "r²SCAN": 4.36, "PBEsol": 3.75, "LDA": 3.66, "HSE06": 5.34}, "last_filled_and_first_empty_levels'_shifts_from_the_polar_phase_eV": {"HSE06": [-0.14, 0.09]}}}, "r²SCAN+rVV10_structure_of_the_polar_phase": {"cell_A": [[10.801, 0.0, 0.0], [0.0, 10.346, 0.0], [0.075, -0.016, 9.979]], "fractional_positions": {"Sr": "0.0011 0.9927 0.9949", "Hf": "0.0162 0.0070 0.5026; 0.9858 0.2394 0.2471; 0.9863 0.2456 0.7540; 0.0217 0.5065 0.0079; 0.0209 0.4988 0.4957; 0.9849 0.7408 0.2528; 0.9893 0.7298 0.7271; 0.2304 0.0078 0.2507; 0.2355 0.0085 0.7517; 0.2620 0.2396 0.9975; 0.2668 0.2412 0.5014; 0.2380 0.5079 0.2497; 0.2348 0.5075 0.7520; 0.2724 0.7478 0.0047; 0.2717 0.7480 0.5018; 0.5157 0.0112 0.9989; 0.5182 0.0096 0.4985; 0.4811 0.2425 0.2484; 0.4847 0.2440 0.7487; 0.5119 0.5030 0.0019; 0.5153 0.5060 0.5030; 0.4859 0.7442 0.2516; 0.4861 0.7450 0.7496; 0.7359 0.0146 0.2441; 0.7357 0.0123 0.7448; 0.7642 0.2492 0.0025; 0.7702 0.2456 0.5016; 0.7318 0.5048 0.2545; 0.7344 0.5117 0.7514; 0.7471 0.7401 0.0098; 0.7642 0.7473 0.4993", "O": "0.1412 0.1466 0.1298; 0.1073 0.1384 0.3749; 0.1424 0.1357 0.6199; 0.1226 0.1582 0.8671; 0.0705 0.4079 0.1790; 0.1851 0.4043 0.4254; 0.0718 0.4071 0.6732; 0.1858 0.4124 0.9285; 0.1459 0.6389 0.1209; 0.1074 0.6344 0.3709; 0.1414 0.6420 0.6206; 0.0969 0.6402 0.8698; 0.0810 0.8954 0.1967; 0.1859 0.9099 0.4375; 0.0644 0.9079 0.6882; 0.1946 0.8988 0.9188; 0.3888 0.1086 0.1217; 0.3594 0.1119 0.3729; 0.3933 0.1125 0.6220; 0.3630 0.1085 0.8726; 0.3208 0.3457 0.1743; 0.4335 0.3444 0.4263; 0.3196 0.3456 0.6762; 0.4321 0.3429 0.9240; 0.3935 0.6102 0.1258; 0.3586 0.6129 0.3742; 0.3920 0.6111 0.6246; 0.3556 0.6142 0.8736; 0.3268 0.8464 0.1778; 0.4353 0.8461 0.4259; 0.3239 0.8457 0.6753; 0.4424 0.8438 0.9267; 0.6341 0.1435 0.1196; 0.6098 0.1387 0.3685; 0.6416 0.1436 0.6192; 0.6065 0.1389 0.8694; 0.5689 0.4042 0.1751; 0.6819 0.4061 0.4273; 0.5707 0.4103 0.6791; 0.6839 0.4148 0.9274; 0.6357 0.6379 0.1313; 0.6057 0.6397 0.3791; 0.6426 0.6442 0.6282; 0.6030 0.6399 0.8791; 0.5786 0.9014 0.1673; 0.6843 0.9062 0.4191; 0.5727 0.9082 0.6730; 0.6998 0.9098 0.9213; 0.8739 0.1245 0.1297; 0.8613 0.1074 0.3767; 0.8936 0.1148 0.6238; 0.8497 0.1292 0.8652; 0.8219 0.3538 0.1742; 0.9326 0.3434 0.4219; 0.8193 0.3503 0.6726; 0.9306 0.3567 0.9220; 0.8895 0.6165 0.1134; 0.8528 0.6161 0.3673; 0.8911 0.6033 0.6148; 0.8505 0.6534 0.8620; 0.8314 0.8545 0.1575; 0.9346 0.8397 0.4300; 0.8253 0.8492 0.6726"}}, "notes_on_the_results": {"doubts": ["In r²SCAN, the polar phase relaxed to a structure nearer to the monoclinic phase. It ended 0.10 Å rms from the pure monoclinic phase, with 0 atoms over 0.7 Å from its sites, and 11% of the way to the tetragonal phase."]}, "run_times": ["one phase's search with PET-MAD, and its r²SCAN+rVV10 relaxations in our DFT code, 10 runs (95 atoms): 397 to 3,605 s each on 4 vCPUs (AMD EPYC).", "tighter r²SCAN+rVV10 relaxations of the phases in our DFT code, 5 runs (95 atoms): 68 to 177 s each on 8 vCPUs (AMD EPYC, Intel Xeon).", "one phase's r²SCAN+rVV10 relaxations in our DFT code as a clamped film, with starts and steps from PET-MAD, 6 runs (95 atoms): 178 to 580 s each on 8 vCPUs (AMD EPYC 9755, Intel Xeon).", "r²SCAN+rVV10 single points in our DFT code, with a search for lower electronic states and Bader charges (95 atoms): 2,630 s on 8 vCPUs (Intel Xeon).", "the phases, bands and saddle relaxed again in r²SCAN, in our DFT code, with steps from PET-MAD (95 atoms): 358 s on 8 vCPUs (AMD EPYC).", "tighter r²SCAN relaxations of the phases in our DFT code (95 atoms): 366 s on 8 vCPUs (Intel Xeon).", "r²SCAN single points in our DFT code, with a search for lower electronic states (95 atoms): 325 s on 8 vCPUs (AMD EPYC).", "the phases, bands and saddle relaxed again in PBEsol, in our DFT code, with steps from PET-MAD (95 atoms): 1,207 s on 8 vCPUs (Intel Xeon).", "tighter PBEsol relaxations of the phases in our DFT code (95 atoms): 212 s on 8 vCPUs (AMD EPYC).", "PBEsol single points in our DFT code, with a search for lower electronic states (95 atoms): 464 s on 8 vCPUs (Intel Xeon).", "the phases, bands and saddle relaxed again in LDA, in our DFT code, with steps from PET-MAD (95 atoms): 3,093 s on 8 vCPUs (Intel Xeon).", "tighter LDA relaxations of the phases in our DFT code (95 atoms): 178 s on 8 vCPUs (Intel Xeon).", "LDA single points in our DFT code, with a search for lower electronic states (95 atoms): 190 s on 8 vCPUs (AMD EPYC).", "HSE06 single points in our DFT code, with a search for lower electronic states (95 atoms): 2,382 s on 16 vCPUs (AMD EPYC).", "HSE06 single points in our DFT code, with a search for lower electronic states, 2 runs (95 atoms): 17 to 20 s each on one H100."]}